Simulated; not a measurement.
{"formula": "SmPO4", "space_group": "P6_422", "property": "electronic permittivity and Born charges", "method": {"name": "HSE06 perturbation theory, with the ions held, on the structure from r²SCAN", "program": "our DFT code", "known_error": "In our tests of HSE06 on 19 crystals without moments, the electronic permittivity was typically 2% from the measured one, and at worst 35% too low, but no tested crystal had 4f in the core."}, "notes": ["The indices and the reflectance, at normal incidence, hold well below the gap and above the vibrations, and the polarisability is by Clausius and Mossotti's relation. A single permittivity is a mean over directions, and the single index and the reflectance follow from the mean electronic permittivity. The principal indices are listed lowest first, and the birefringence is their spread.", "Tensors have x along a and y in the plane of a and b, and a Born tensor is that of the atom at its site's listed position, with a row for each direction of the field.", "The structure's stability wasn't tested in HSE06.", "The remaining notes are on the crystal's structure and ground state.", "A real form can lie above another if it is made at high pressure or temperature. DFT can also misrank two forms, as r²SCAN puts rutile above anatase, and hcp Co above bcc.", "Sm is calculated as trivalent, with its 4f electrons held in the core, so their moment and levels are left out. Its PAW file is pslibrary's, regenerated with an added f projector that was set by agreement with VASP.", "Sm's empty 4f level may really lie below the conduction band, and narrow the gap.", "The gap in r²SCAN is usually too narrow, unless a real 4f level lies inside it."], "caution": "Some of these results are doubtful; see the notes after them.", "values": {"electronic_permittivity": 2.69, "refractive_index": 1.64, "principal_refractive_indices": [1.608, 1.608, 1.699], "birefringence": 0.09, "reflectance_below_the_gap": 0.059, "electronic_polarisability_Å3_per_formula_unit": 7.73, "electronic_permittivity_tensor": [[2.59, 0, 0], [0, 2.59, 0], [0, 0, 2.89]], "born_charges_e": [{"site": "Sm", "mean": 3.94, "tensor": [[2.98, 0, 0], [0, 4.72, 0], [0, 0, 4.11]]}, {"site": "P", "mean": 3.49, "tensor": [[2.7, 0, 0], [0, 3.64, 0], [0, 0, 4.11]]}, {"site": "O", "mean": -1.86, "tensor": [[-2.57, 0.05, 0.39], [-0.06, -0.94, -0.03], [0.4, -0.08, -2.06]]}]}, "structure": {"cell": {"a": 7.033, "c": 6.299}, "sites": [["Sm", "3c", 0.5, 0, 0], ["P", "3d", 0.5, 0, 0.5], ["O", "12k", 0.1382, 0.4454, 0.6832]], "relaxed_in": "r²SCAN", "starting_structure": "a measured one from the Crystallography Open Database"}, "ground_state": {"method": "r²SCAN", "program": "our DFT code", "energy_above_hull_meV_per_atom": 28, "magnetic_order_without_4f_moments": "none"}, "notes_on_the_results": {"notes": ["The field's k-mesh was a little too coarse. So HSE06's response is corrected by two thirds of the change that r²SCAN shows from that mesh to a converged one, since HSE06's electronic permittivity changed by about that share in our tests. Uncorrected, the mean electronic permittivity is 2.68.", "The remaining notes are on the crystal's structure and ground state.", "The crystal's relaxation began in space group P3_121 with 18 atoms in the primitive cell, and ended within 0.03 Å of the higher symmetry of space group P6_422.", "The crystal lies 28 meV per atom above another structure of this formula, a measured one (COD 9001651) in space group P2_1/c."]}, "run_times": {"this_property": ["Our DFT code, HSE06 single point (18 atoms, 12 k-points): 28 s on 16 vCPUs (AMD EPYC).", "Our DFT code, HSE06 DFPT permittivity and Born charges with their ground state (18 atoms, 12 k-points): 4.2 min on 16 vCPUs (AMD EPYC).", "Our DFT code, r²SCAN DFPT permittivity and Born charges with their ground state (18 atoms, 12 k-points): 63 s on 4 vCPUs (AMD EPYC).", "Our DFT code, r²SCAN DFPT permittivity and Born charges with their ground state (18 atoms, 48 k-points): 68 s on 16 vCPUs (AMD EPYC).", "Together these used 96 vCPU-minutes."]}}